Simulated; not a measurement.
{"reaction": "[VOCl₂(H₂O)₃]⁺ + e⁻ ⇌ [VOCl₂(H₂O)₃]", "what": "Reduction of V(V) with 2 × chloride, at a net charge of +1, to V(IV), with no proton", "ligand": {"name": "chloride", "as_a_neutral_molecule": "HCl", "SMILES_without_its_movable_protons,_and_with_its_donors_numbered": "[Cl-:1]"}, "about": "An equilibrium in water at 25 °C and infinite dilution, of the sort that decides what wet etches, cleans and polishes dissolve and keep in solution. A complex here has one central atom, and is given in its lowest form found, with whatever number of bound waters that has. Ions and ligands are crossed to fill series, so many of these species would really precipitate, polymerise or react further, or form too slowly to be seen, and none of that is considered.", "series": ["Reduction of M(V) with 2 × chloride, at a net charge of +1, to M(IV), with no proton", "Reduction of V(V) with 2 × L, at a net charge of +1, to V(IV), with no proton", "Reduction of V(V) with n × chloride, at a net charge of +1, to V(IV), with no proton", "Reduction of V(V) with 2 × chloride, at a net charge of q, to V(IV), with no proton"], "method": {"solvent": "There are two models of the water, both inside a continuum. The fuller one gives each solute 12 explicit outer waters, beyond any that are bound to its centre. The other has no outer waters. The continuum has no hydrogen bonds, and hydrates small or highly charged ions too weakly, so without outer waters a reaction that neutralises charge is often too favourable by many powers of ten.", "structures": "The learned potential OrbMol-v2, with a cheap continuum and corrections from DFT, searched the number of bound waters, the donors, the protons' places, the shape and the conformation. The lowest forms were then relaxed in B3LYP-D4 by PySCF, in C-PCM water with SMD's radii, with def2-SVP on H to F, def2-TZVP on heavier atoms (less the main groups' f functions), and diffuse functions on N, chalcogens and halogens. They were ranked by their free energy in ωB97M-V, the main method, less 8 kJ/mol for each bound water, which is our estimate of its gain from outer waters. The lowest was given outer waters, as were any close second and any likely form with one or two more bound waters, which may last only among outer ones. The lowest of those was then taken, by that method and the potential's vibrations, or by DFT's own where those were in doubt. It's used in every method. The model with no outer waters uses the form from which that cluster was begun, which needn't be its own lowest. Except under its clusters, a species is described below as it is with no outer waters.", "outer_waters": "The learned potential searched about 250 arrangements of the outer waters on that form, and B3LYP-D4 relaxed the whole of the likeliest cluster in which the solute keeps its protons and ligands. Its vibrations are from one-sided differences of DFT's forces, less the potential's estimate of their anharmonic error. A solute X has the chemical potential of X(H₂O)₁₂, less that of (H₂O)₁₂ at a twelfth of the liquid's concentration. One minimum so stands for the liquid's many arrangements. Bound waters may come off as it relaxes, which leaves more than 12 outer ones, and those further ones are subtracted at water's own chemical potential. The solute's conformation isn't searched again among the waters, so it may keep an inner hydrogen bond that they would really open. A free ligand, or an ion with only water's ligands, usually has the mean of two or three independent searches. Any CCSD(T) value with outer waters is ωB97M-V's, plus what CCSD(T) changes in the reaction without them, in which each proton is for this counted as H₃O⁺ less H₂O. There is none if a species has another form among the waters.", "free_energies": "All methods share the terms for nuclear motion: a rigid rotor with B3LYP-D4's unscaled harmonic vibrations, from differences of its forces, with Grimme's free-rotor entropy for modes under about 100 cm⁻¹. Small imaginary wavenumbers, which waters' nearly free turns often give, count as real. The terms include the spin's multiplicity and the symmetry number, which for a complex and its clusters is that of its donors on the nearest ideal polyhedron, halved if it's chiral and its ligand isn't. A linear complex has the whole molecule's, if that is larger. Other forms, conformers and orbital degeneracy aren't counted. Solutes are at 1 mol/L, and water is the pure liquid.", "stand_ins": "So it searched again, with a closed-shell element standing in for the centre, for the outer waters of [VOCl₂(H₂O)₃]⁺. DFT relaxed both results with the real element, and the second was taken if it was clearly lower or a new form.", "energies": "Final energies are single points by PySCF, in the def2-TZVPD basis with density fitting, in SMD's continuum of water at 25 °C, with SMD18's radii for Br and I and at least 2 Å for each metal. Elements past Kr have def2's scalar-relativistic core potentials, and there is no other relativity, no spin–orbit coupling and no counterpoise correction. The second continuum is C-PCM, with 1.2 times the van der Waals radii (1.32 Å for H, and at least 2.4 Å for metals) and no surface tensions. The values in a vacuum are on the same structures. There most ions with two or more negative charges don't bind their last electrons, which only the basis holds in. Open shells are unrestricted. Several fillings of the centre's open shell were tried where its levels lie close.", "water": "With outer waters, a water molecule's chemical potential is the step from (H₂O)₁₂ to (H₂O)₁₃, by the means of about 16 searches of each. Without them, it's that of one molecule in the continuum, at 55.34 mol/L.", "protons": "With outer waters, the proton's chemical potential is calculated, as the step from (H₂O)₁₂ to H⁺(H₂O)₁₂. Without them it isn't calculated: its hydration free energy is −1112.5 kJ/mol, which Tissandier and colleagues derived from measurements (as given by Kelly, Cramer and Truhlar, J. Phys. Chem. B 111, 408).", "electrons": "The electron is at the standard hydrogen electrode, with H₂ gas at 1 bar calculated in the same method.", "properties": "Charges, spins and Wiberg's bond orders are of ωB97M-V's orbitals in SMD, in intrinsic atomic orbitals that are built on the free atoms' Hartree–Fock orbitals. The frontier levels are that calculation's too, where the lowest empty one is often a diffuse state, and the dipole is about the centre of mass.", "tests": "Of 464 species that were searched again with twice the starts, 13 came out over 14 kJ/mol lower with outer waters, which is 2.5 powers of ten in a constant, and 13 as much higher. The largest fall was 25 kJ/mol. Of 925 searches of outer waters on ions that had several, 1 ended over 25 kJ/mol above their middle one, or the lower of two. Such a stray is left out, but wouldn't be noticed in a complex with a ligand, which nearly always has only one. In 189 reactions with no outer waters, ωB97M-V/def2-QZVPPD was 2.9 kJ/mol from the main method on average (4.2% of their free energies' mean size). In 189 reactions with no outer waters, ωB97M-V by Psi4 was 0.9 kJ/mol from the main method on average (1.3% of their free energies' mean size).", "runs": "The runs below include those on rival forms, whose warnings needn't apply to the forms that are used."}, "results": [{"model": "with 12 outer waters", "equation": "[VOCl₂(H₂O)₃]⁺ + e⁻ ⇌ [VOCl₂(H₂O)₃]", "known_error": "Against 76 potentials that were measured, or follow from measured constants, ωB97M-V's values with 12 outer waters were 0.20 V off on average (34% of their mean size), with a mean error of +0.12. The other methods' average misses were: PBE0-D3(BJ) 0.19, r²SCAN-D4 0.31, CCSD(T) 0.08 (on 12). Between like-charged cases that differ only in the ion or the ligand, the 104 changes were off by 35% of their measured mean size, and 96% of the 83 of 0.2 V or more had the right sign. Within one oxidation state, the 46 changes were off by 14% of their measured mean size, and 100% of the 35 of 0.2 V or more had the right sign. The check of ωB97M-V, whose marks were 0.3 V, 50% and 85%, was passed. For the 4 with this case's charges, the mean error was +0.19. For the 6 with this ligand, the mean error was +0.02, with a standard deviation of 0.19. Too few have this ion to give an error for those.", "scatter": "Independent searches of one solute's outer waters scatter by about 6 kJ/mol, which here is a standard deviation of about 0.08 in the value.", "standard potential against the hydrogen electrode, in V": {"ωB97M-V": 1.85, "PBE0-D3(BJ)": 1.68, "r²SCAN-D4": 1.07}, "agreement": "The 3 methods agree in sign, and span 0.78, or 42% of ωB97M-V's value. They share the structures and the model of the water, whose errors aren't in that spread."}, {"model": "with no outer waters", "equation": "[VOCl₂(H₂O)₃]⁺ + e⁻ ⇌ [VOCl₂(H₂O)₃]", "known_error": "Against 76 potentials that were measured, or follow from measured constants, ωB97M-V's values with no outer waters were 0.47 V off on average (83% of their mean size), with a mean error of +0.43. The other methods' average misses were: PBE0-D3(BJ) 0.36, r²SCAN-D4 0.27, LC-ωPBE-D3(BJ) 0.44, CCSD(T) 0.29 (on 12). Between like-charged cases that differ only in the ion or the ligand, the 104 changes were off by 29% of their measured mean size, and 99% of the 83 of 0.2 V or more had the right sign. Within one oxidation state, the 46 changes were off by 18% of their measured mean size, and 100% of the 35 of 0.2 V or more had the right sign. The check of ωB97M-V, whose marks were 0.3 V, 50% and 85%, was missed. For the 4 with this case's charges, the mean error was +0.48. For the 6 with this ligand, the mean error was +0.51, with a standard deviation of 0.38. Too few have this ion to give an error for those.", "standard potential against the hydrogen electrode, in V": {"ωB97M-V": 2.33, "PBE0-D3(BJ)": 1.96, "r²SCAN-D4": 1.43, "LC-ωPBE-D3(BJ)": 2.22}, "agreement": "The 4 methods agree in sign, and span 0.90, or 39% of ωB97M-V's value. They share the structures and the model of the water, whose errors aren't in that spread.", "in_another_continuum": {"ωB97M-V in C-PCM": 2.61}}], "free_energy's_parts_kJ_per_mol, with H₂ as the reductant": {"ωB97M-V energy in a vacuum": 680.5, "ωB97M-V SMD solvation": 237.2, "the protons' cited hydration": -1112.5, "B3LYP-D4 nuclear motion, with spin and symmetry": -29.8, "total with no outer waters": -224.6, "ωB97M-V change to the model with outer waters": 46.6, "total with 12 outer waters": -178.0}, "species": [{"species": "[VOCl₂(H₂O)₃]⁺", "spin": "singlet", "coordination_number": 6, "shape": "distorted octahedral", "opposite_each_other": ["Cl and H₂O", "Cl and H₂O", "H₂O and O"], "bonds_to_the_centre": [{"donor": "Cl", "B3LYP-D4_lengths_Å": [2.209, 2.209], "ωB97M-V_bond_orders": [0.92, 0.93]}, {"donor": "O", "B3LYP-D4_lengths_Å": [1.554], "ωB97M-V_bond_orders": [2.25]}, {"donor": "H₂O", "B3LYP-D4_lengths_Å": [2.076, 2.084, 2.266], "ωB97M-V_bond_orders": [0.34, 0.34, 0.17]}], "ωB97M-V_charges_e": {"V": 1.31, "Cl, on average": -0.32, "H₂O, on average": 0.2, "O": -0.27}, "most_positive_proton": {"on": "O", "ωB97M-V_charge_e": 0.457, "B3LYP-D4_bond_length_Å": 0.974}, "ωB97M-V_levels_eV": {"highest filled": -11.089, "lowest empty": -2.64}, "ωB97M-V_dipole_D": 14.87, "ωB97M-V_SMD_solvation_energy_kJ_per_mol": -366.7, "B3LYP-D4_zero_point_energy_kJ_per_mol": 217.0, "symmetry_number": 1, "searched": {"relaxations by the learned potential": 264, "constitutions ranked by DFT": 18, "forms that DFT began to relax": 6}, "other_forms": [{"form": "[VOCl₂(H₂O)₂]⁺", "spin": "singlet", "shape": "square pyramidal", "donors": {"Cl": 2, "H₂O": 2, "O": 1}, "free_energy_above_it_with_no_outer_waters_kJ_per_mol": {"ωB97M-V": 17.2, "PBE0-D3(BJ)": 13.4, "r²SCAN-D4": 20.1, "LC-ωPBE-D3(BJ)": 13.7}}], "B3LYP-D4_harmonic_wavenumbers_cm⁻¹": "93 121 138 151 161 191 192 227 246 257 270 282 312 320 380 392 400 426 526 591 634 737 814 1092 1566 1606 1635 3695 3706 3743 3776 3779 3816", "B3LYP-D4_atoms_Å": "V 0.000 0.000 0.000; Cl -0.535 -0.494 2.086; Cl 1.810 -1.257 -0.154; O -1.118 -1.849 -0.683; O 0.608 1.419 0.182; O -1.944 0.704 -0.265; O 0.009 0.153 -2.070; H -0.749 -2.719 -0.461; H -2.071 -1.916 -0.503; H -2.034 1.672 -0.198; H -2.423 0.438 -1.070; H -0.235 1.022 -2.436; H -0.537 -0.515 -2.524", "its_clusters_with_outer_waters": [{"hydrogen_bonds_given_to_the_outer_waters": 6, "hydrogen_bonds_taken_from_them": 1, "ωB97M-V_charge_on_them_e": 0.57, "B3LYP-D4_bonds_to_the_centre_Å": {"Cl": [2.25, 2.289], "O": [1.565], "H₂O": [1.96, 2.029, 2.178]}, "ωB97M-V_chemical_potential_less_that_with_no_outer_waters_kJ_per_mol": -50.2}], "the_first_cluster's_B3LYP-D4_atoms_Å": "V 0.000 0.000 0.000; Cl 0.256 1.327 1.848; Cl 1.821 -1.265 0.383; O -0.972 -1.460 1.290; O 0.624 0.956 -1.071; O -1.861 0.806 -0.042; O -0.759 -1.211 -1.342; H -0.471 -2.147 1.793; H -1.785 -1.248 1.817; H -2.370 1.108 0.759; H -2.550 0.420 -0.675; H -1.024 -0.793 -2.230; H -1.520 -1.827 -1.070; O -3.626 1.521 1.807; H -3.642 2.381 2.252; H -4.430 1.480 1.234; O -3.197 -1.003 2.744; H -3.419 -0.059 2.580; H -2.902 -1.095 3.680; O 0.228 -3.320 2.862; H 0.830 -4.006 2.537; H -0.570 -3.780 3.233; O -2.873 -2.668 -0.919; H -3.148 -2.997 -0.029; H -2.950 -3.426 -1.548; O -1.705 -0.045 -3.448; H -1.826 -0.606 -4.230; H -2.594 0.035 -3.041; O -2.074 -1.630 5.144; H -2.301 -1.335 6.038; H -1.142 -1.335 4.977; O -3.690 -3.402 1.619; H -4.615 -3.691 1.640; H -3.685 -2.491 2.006; O 0.470 -1.005 4.353; H 0.378 -0.320 3.669; H 0.550 -1.843 3.842; O -2.131 -4.163 3.888; H -2.715 -4.010 3.113; H -2.216 -3.344 4.423; O -3.752 -0.160 -1.563; H -4.540 0.182 -1.086; H -3.658 -1.116 -1.336; O -5.688 1.056 0.039; H -6.397 0.505 0.407; H -6.144 1.810 -0.370; O -3.021 -4.682 -2.767; H -2.353 -5.372 -2.628; H -3.866 -5.160 -2.776"}, {"species": "[VOCl₂(H₂O)₃]", "spin": "doublet", "spins_tried": ["doublet"], "ωB97M-V_⟨S²⟩": 0.768, "coordination_number": 6, "shape": "distorted octahedral", "opposite_each_other": ["Cl and Cl", "H₂O and H₂O", "H₂O and O"], "bonds_to_the_centre": [{"donor": "Cl", "B3LYP-D4_lengths_Å": [2.364, 2.365], "ωB97M-V_bond_orders": [0.53, 0.52]}, {"donor": "O", "B3LYP-D4_lengths_Å": [1.583], "ωB97M-V_bond_orders": [2.11]}, {"donor": "H₂O", "B3LYP-D4_lengths_Å": [2.078, 2.08, 2.344], "ωB97M-V_bond_orders": [0.32, 0.32, 0.14]}], "ωB97M-V_charges_e": {"V": 1.27, "Cl, on average": -0.62, "H₂O, on average": 0.15, "O": -0.49}, "ωB97M-V_spin_on_the_centre": 1.14, "most_positive_proton": {"on": "O", "ωB97M-V_charge_e": 0.44, "B3LYP-D4_bond_length_Å": 0.973}, "ωB97M-V_levels_eV": {"highest filled": -9.674, "lowest empty": 0.223}, "ωB97M-V_dipole_D": 9.66, "ωB97M-V_SMD_solvation_energy_kJ_per_mol": -129.5, "B3LYP-D4_zero_point_energy_kJ_per_mol": 208.3, "symmetry_number": 2, "searched": {"relaxations by the learned potential": 132, "constitutions ranked by DFT": 11, "forms that DFT began to relax": 6}, "other_forms": [{"form": "[VOCl₂(H₂O)₂]", "spin": "doublet", "shape": "square pyramidal", "donors": {"Cl": 2, "H₂O": 2, "O": 1}, "free_energy_above_it_with_no_outer_waters_kJ_per_mol": {"ωB97M-V": 2.2, "PBE0-D3(BJ)": -3.8, "r²SCAN-D4": 0.6, "LC-ωPBE-D3(BJ)": -1.7}}], "B3LYP-D4_harmonic_wavenumbers_cm⁻¹": "87 90 94 119 132 152 155 171 175 197 214 246 256 266 321 352 363 382 444 454 519 622 660 1032 1559 1567 1572 3724 3725 3750 3798 3798 3832", "B3LYP-D4_atoms_Å": "V 0.000 0.000 0.000; Cl -1.123 1.902 -0.846; Cl 0.422 -2.266 0.527; O 0.740 -0.356 -1.911; O -1.201 0.112 1.692; O -1.928 -1.002 -0.881; O 1.296 0.679 0.603; H -1.991 0.676 1.628; H -2.343 -0.529 -1.620; H -1.494 -0.733 2.076; H -1.829 -1.921 -1.175; H 0.304 0.107 -2.647; H 0.831 -1.285 -2.183", "its_clusters_with_outer_waters": [{"hydrogen_bonds_given_to_the_outer_waters": 6, "hydrogen_bonds_taken_from_them": 4, "ωB97M-V_charge_on_them_e": 0.3, "B3LYP-D4_bonds_to_the_centre_Å": {"Cl": [2.404, 2.423], "O": [1.587], "H₂O": [2.02, 2.076, 2.327]}, "ωB97M-V_chemical_potential_less_that_with_no_outer_waters_kJ_per_mol": -10.7}], "the_first_cluster's_B3LYP-D4_atoms_Å": "V 0.000 0.000 0.000; Cl -0.483 2.354 0.026; Cl 0.023 -2.410 -0.249; O 0.281 0.174 -2.050; O -0.905 -0.239 1.790; O -2.207 -0.097 -0.730; O 1.517 0.125 0.449; H -1.435 0.508 2.208; H -2.307 0.366 -1.589; H -1.409 -1.079 2.012; H -2.725 -0.938 -0.817; H -0.323 0.840 -2.454; H 0.090 -0.660 -2.578; O -3.386 3.698 -0.647; H -2.477 3.337 -0.618; H -3.600 3.763 -1.590; O -2.564 -4.112 0.401; H -2.574 -5.081 0.363; H -1.687 -3.836 0.066; O -4.929 -1.607 3.123; H -5.309 -1.335 2.250; H -5.500 -2.316 3.455; O -0.376 -2.012 -3.419; H -1.359 -1.934 -3.518; H -0.261 -2.625 -2.671; O -2.317 -2.347 2.569; H -2.426 -3.050 1.895; H -3.239 -2.080 2.793; O -3.928 -2.176 -1.007; H -3.588 -2.954 -0.512; H -4.646 -1.780 -0.461; O -3.113 -1.783 -3.632; H -3.472 -1.926 -2.726; H -3.326 -0.860 -3.838; O -4.071 1.353 0.687; H -3.361 0.842 0.225; H -4.071 2.215 0.216; O -1.944 1.465 -3.024; H -2.172 2.400 -2.904; H -2.214 1.246 -3.930; O -2.455 1.577 2.916; H -2.930 1.129 3.655; H -3.110 1.603 2.179; O -3.912 0.263 4.872; H -4.324 -0.424 4.297; H -3.355 -0.231 5.493; O -5.704 -0.796 0.635; H -6.637 -0.649 0.420; H -5.267 0.094 0.607"}], "run_times": ["a search by a learned potential (OrbMol-v2, with a cheap continuum), with single points by B3LYP-D4 in C-PCM water in PySCF, 2 runs (3 to 16 atoms): 18 to 164 s each on 8 vCPUs (AMD EPYC).", "relaxation of the likeliest forms by B3LYP-D4 in C-PCM water, in PySCF, 2 runs (13 to 16 atoms): 464 to 468 s each on 8 vCPUs (AMD EPYC, Intel Xeon).", "a search by a learned potential (OrbMol-v2, with a cheap continuum), with single points and forces by B3LYP-D4 in C-PCM water in PySCF, 2 runs (16 to 19 atoms): 308 to 342 s each on 8 vCPUs (AMD EPYC, Intel Xeon).", "relaxation of the likeliest forms by B3LYP-D4 in C-PCM water, in PySCF (3 atoms): 17 s on 4 vCPUs (AMD EPYC).", "vibrations by B3LYP-D4 in C-PCM water, in PySCF, 3 runs (2 to 10 atoms): 5 to 263 s each on 4 vCPUs (AMD EPYC, Intel Xeon).", "def2-TZVPD single points in PySCF, in four functionals in SMD water, and in ωB97M-V also in C-PCM and a vacuum, 9 runs (2 to 13 atoms): 5 to 430 s each on 4 vCPUs (AMD EPYC).", "vibrations by B3LYP-D4 in C-PCM water, in PySCF, 3 runs (10 to 13 atoms): 157 to 272 s each on 16 vCPUs (AMD EPYC, Intel Xeon).", "a search for forms with more bound waters by a learned potential (OrbMol-v2, with a cheap continuum), with single points by B3LYP-D4 in C-PCM water in PySCF (16 atoms): 43 s on 8 vCPUs (AMD EPYC).", "a search of outer waters by a learned potential (OrbMol-v2, with a cheap continuum), 2 runs (49 atoms): 508 to 1,126 s each on 32 vCPUs (AMD EPYC, Intel Xeon).", "relaxation with outer waters by B3LYP-D4 in C-PCM water, in PySCF, 3 runs (49 atoms): 1,143 to 1,431 s each on 16 vCPUs (AMD EPYC, Intel Xeon).", "a search of outer waters by a learned potential (OrbMol-v2, with a cheap continuum), with a closed-shell stand-in for the centre (49 atoms): 1,103 s on 32 vCPUs (AMD EPYC).", "vibrations with outer waters by B3LYP-D4 in C-PCM water, in PySCF, 5 runs (49 atoms): 1,612 to 2,050 s each on 32 vCPUs (AMD EPYC, Intel Xeon).", "def2-TZVPD single points in PySCF, in three functionals in SMD water, 2 runs (49 atoms): 1,307 to 1,542 s each on 16 vCPUs (AMD EPYC).", "relaxation by B3LYP-D4 in C-PCM water, in PySCF (2 atoms): 17 s on 4 vCPUs (AMD EPYC)."]}